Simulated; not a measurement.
{"formula": "Na3Rh3GeO8", "space_group": "R-3m", "property": "effective masses", "method": {"name": "r²SCAN without spin–orbit coupling or phonons, as the bare bands' conductivity masses, averaged over each edge's carriers at 300 K", "program": "The DFT code and BoltzTraP2 26.3.1"}, "notes": ["A carrier's mass is the harmonic mean over directions.", "The distance to the next band is the least at one k-point, among the states within 0.1 eV of the edge.", "Coordinates of k are in the reciprocal axes of the conventional cell.", "The remaining notes are on the crystal's structure and ground state.", "In our tests on compounds of Rh, Ir, Pd, Pt or Au with oxygen or a halogen, the gap in r²SCAN was typically 30 to 50% narrower than HSE06's, which may itself be too wide."], "caution": "Some of these results are doubtful; see the notes after them.", "values": {"electron_mass_mₑ": 0.91, "electron_masses_by_direction_mₑ": {"in the ab plane": 0.72, "along c": 1.9}, "electron_density_of_states_mass_mₑ": 2.1, "effective_density_of_conduction_states_at_300_K_per_cm3": 7.6e+19, "conduction_bottom_at": "zone-boundary point k = (0, 0.5, 1)", "distance_to_the_next_conduction_band_eV": 0.39, "hole_mass_mₑ": 3.3, "hole_masses_by_direction_mₑ": {"in the ab plane": 2.7, "along c": 6.2}, "hole_density_of_states_mass_mₑ": 7.1, "effective_density_of_valence_states_at_300_K_per_cm3": 4.7e+20, "valence_top_at": "zone-boundary point k = (0, 0.5, 1)", "distance_to_the_next_valence_band_eV": 0.06}, "structure": {"cell": {"a": 6.056, "c": 16.015}, "sites": [["Na", "9d", 0.5, 0, 0.5], ["Rh", "9e", 0.5, 0, 0], ["Ge", "3a", 0, 0, 0], ["O", "6c", 0, 0, 0.2666], ["O", "18h", 0.1559, 0.8441, 0.0633]], "relaxed_in": "r²SCAN", "starting_structure": "a calculated one from the Alexandria database"}, "ground_state": {"method": "r²SCAN", "program": "dft", "energy_above_hull_meV_per_atom": 1, "magnetic_order": "none"}, "notes_on_the_results": {"notes": ["The gap of these bands, 1.68 eV, is well under HSE06's with spin–orbit coupling, 3.18, but HSE06 can overstate the gaps of such compounds, so either may be the nearer."], "on_the_method": {"known_error": "We have no test on bands as narrow as its holes', whose masses depend strongly on the functional, and whose real carriers often hop as small polarons."}}, "run_times": {"this_property": ["r²SCAN single point with band energies (15 atoms, 4×4×4 k-mesh, bands at 44 k-points): 17 s on 4 vCPUs (Intel Xeon).", "r²SCAN single point with band energies, 4 runs (15 atoms, 4×4×4 k-mesh): from 5 s (bands at 238 k-points) to 30 s (bands at 320 k-points) on 16 vCPUs, summing to 60 s.", "BoltzTraP2, band interpolation and Boltzmann transport (15 atoms, 6 bands, 476 irreducible k-points): 6 s on 4 vCPUs (Intel Xeon).", "Together these used 18 vCPU-minutes."]}}